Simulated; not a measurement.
{"material": "amorphous Hf₆₅Mg₂₇Sr₈ oxynitride with 6% N", "nominal_atomic_percent": {"Hf": 24.98, "Mg": 10.38, "N": 3.69, "O": 57.87, "Sr": 3.07}, "how_its_cells_were_made": "The learned potential PET-MAD-S 1.6 cooled 6 melts of about 102 atoms (starting temperature 4400 K) at 96 to 98 K/ps, with its pressure corrected to DFT's, to 45% of their starting temperature, and then to 300 K in a few ps. VASP, in r²SCAN+rVV10 without spin, then relaxed each glass's atoms and volume at 0 K. Springs kept the hot anions from pairing. So fast a quench leaves more disorder than a real glass has, and the composition may really crystallise or unmix.", "cell": "Number 4 of 6. One cell's values scatter about the glass's.", "atoms_in_the_cell": {"Hf": 26, "Mg": 11, "N": 4, "O": 60, "Sr": 3}, "structure": {"method": "A learned potential's quench, last relaxed in r²SCAN+rVV10 by our DFT code.", "cubic_cell_side_angstrom": 11.036, "positions_angstrom": {"Hf": [[1.43, 7.43, 1.24], [0.96, 6.81, 5.03], [5.61, 5.99, 5.51], [10.7, 1.32, 6.97], [5.59, 8.24, 1.09], [10.22, 5.19, 11.02], [9.0, 7.82, 1.83], [1.46, 3.26, 1.15], [1.75, 6.12, 8.93], [3.22, 5.51, 2.95], [1.39, 3.59, 5.32], [1.55, 8.92, 7.36], [1.64, 2.83, 9.03], [10.39, 4.76, 3.01], [9.83, 6.61, 7.63], [3.2, 9.17, 3.66], [5.32, 0.57, 1.44], [1.8, 1.2, 3.56], [2.02, 10.99, 0.62], [3.32, 0.7, 6.6], [5.21, 9.07, 6.39], [4.2, 9.28, 9.43], [4.98, 2.89, 4.96], [7.51, 1.0, 6.01], [7.59, 2.35, 3.0], [10.01, 9.03, 10.23]], "Mg": [[7.31, 5.38, 0.66], [6.85, 9.91, 3.84], [8.97, 9.39, 7.59], [4.19, 5.8, 10.97], [8.79, 3.25, 8.55], [8.68, 7.2, 4.71], [6.64, 7.61, 8.97], [8.57, 4.07, 5.6], [7.04, 2.85, 10.92], [5.12, 3.53, 1.45], [6.92, 11.01, 9.62]], "N": [[7.32, 7.43, 0.79], [0.95, 6.78, 7.08], [10.62, 7.37, 0.43], [3.02, 2.15, 5.1]], "O": [[2.03, 1.92, 10.79], [10.7, 1.95, 8.95], [8.57, 7.73, 8.78], [2.64, 8.01, 8.8], [10.86, 8.97, 8.35], [5.29, 9.64, 2.65], [7.43, 1.11, 1.35], [0.45, 10.28, 10.72], [5.48, 2.02, 3.05], [0.29, 1.66, 5.0], [7.32, 1.94, 9.2], [2.89, 4.53, 8.72], [4.69, 7.76, 4.8], [9.1, 5.65, 1.73], [7.45, 5.76, 5.0], [8.2, 8.61, 3.53], [5.7, 4.64, 10.71], [8.72, 10.36, 9.45], [10.39, 6.98, 3.59], [4.4, 6.7, 1.81], [10.47, 3.53, 1.28], [1.33, 3.35, 3.26], [3.61, 9.83, 7.5], [5.98, 9.55, 8.43], [1.47, 10.3, 3.64], [9.34, 9.64, 1.11], [4.83, 4.7, 3.85], [2.42, 5.34, 4.91], [0.77, 1.26, 1.8], [5.14, 4.3, 6.42], [1.33, 11.03, 6.92], [1.91, 8.58, 5.4], [3.34, 0.68, 2.19], [4.99, 7.57, 10.24], [6.83, 9.98, 5.83], [10.8, 5.99, 9.25], [9.13, 3.42, 3.72], [8.92, 2.36, 6.72], [5.17, 2.0, 0.16], [10.84, 4.92, 5.06], [7.03, 2.78, 5.01], [5.8, 7.21, 7.14], [2.6, 9.14, 1.47], [3.18, 1.81, 8.21], [5.7, 10.07, 0.02], [2.2, 7.33, 3.26], [3.32, 10.76, 10.24], [9.3, 10.94, 6.49], [0.86, 3.13, 7.14], [5.41, 1.35, 6.45], [2.38, 6.57, 10.84], [8.6, 4.3, 10.33], [0.97, 4.24, 10.42], [3.32, 4.18, 1.42], [9.61, 8.01, 6.13], [4.05, 10.35, 5.08], [1.12, 5.47, 1.95], [7.05, 3.76, 1.72], [8.87, 4.95, 7.37], [7.96, 0.53, 4.09]], "Sr": [[10.11, 10.11, 4.31], [5.09, 3.22, 8.66], [9.76, 1.03, 0.17]]}}, "density": {"method": "The volume that VASP's r²SCAN+rVV10 gave after the learned potential's quench.", "known_error": "It was 4% from the measured density (root mean square) in 45 oxide glasses and dense films.", "g_per_cm3": 7.64}, "thermal_conductivity": {"method": "Calculated by the harmonic theory of Allen and Feldman, in r²SCAN+rVV10 without spin, by our plane-wave PAW DFT code. That relaxed the cell's atoms again at its volume, to 0.003 eV/Å, and found its force constants by perturbation theory, at 500 eV and Γ. They were interpolated to 4×4×4 wavevectors, with the long-ranged forces of the Born charges. A mode's diffusivity sums its couplings to the others by the heat flux, and we gave that sum's delta function a Gaussian's standard deviation of 1.1 meV, which is four spacings of the lower half of the modes. The modes have Bose–Einstein statistics, and the structure is frozen at every temperature. Anharmonicity, the long free paths of sound waves, any electrons' heat and a film's interfaces are left out.", "known_error": "It usually reads low, and it failed its check on films. For about 55 bulk oxide glasses at room temperature, it gave a median 0.8 of the measured value, and 0.65 to 1.1 for eight in ten. About a quarter of those were measured as diffusivities, which we multiplied by our own heat capacities. For 19 oxide and nitride films the median was 0.8 too, but that range was 0.5 to 1.6, and it predicted the changes between one laboratory's films no better than assuming none. In–Zn and In–Ga–Zn oxides read 0.45 to 0.75, and no oxide of Hf or Zr could be checked. Other temperatures are nearly unchecked, and the cold values can be much lower still, as Si₃N₄'s was at 100 K.", "at_300_k_w_per_m_k": 0.799, "along_x_y_and_z_at_300_k_w_per_m_k": [0.751, 0.831, 0.815], "by_temperature_w_per_m_k": {"100 K": 0.397, "150 K": 0.547, "200 K": 0.659, "250 K": 0.741, "300 K": 0.799, "400 K": 0.871, "500 K": 0.911, "600 K": 0.935}}, "dielectric_response": {"method": "Perturbation theory in r²SCAN+rVV10 by our DFT code, on a shifted 2×2×2 mesh, with the ions' part from the harmonic modes at Γ. One soft mode can dominate that part in a cell.", "known_error": "These weren't themselves checked against measurements. In 356 oxide cells both constants were a median 2% above those of a method in VASP, whose static constant erred by about 25% against measured oxides. That one was 1.6 to 1.8 times too high for five of nine films with much La or Zr, and only 0.4 to 0.6 of the four highest measured constants, those of Nb₂O₅, SrTa₂O₆, LaLuO₃ and a bismuth borate.", "electronic_dielectric_constant": 4.0, "static_dielectric_constant": 16.3, "mean_born_charges_e": {"Hf": 4.64, "Mg": 2.11, "N": -2.93, "O": -2.34, "Sr": 2.67}}, "run_times": ["r²SCAN+rVV10 relaxation, perturbation theory with a field and Allen–Feldman sums in our DFT code (104 atoms): 1,061 s on 16 vCPUs (AMD EPYC)."]}